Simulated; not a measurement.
{"formula": "Li2CO3", "space_group": "C2/c", "property": "band gap under pressure", "method": {"name": "r²SCAN, from cells of slightly less and more volume with the shape and atoms relaxed, at 0 K", "program": "dft", "known_error": "In our tests of r²SCAN on nine mostly stiff crystals without moments, the gap's dE/d ln V was on average 1.0 eV from the measured one and its dE/dP 7 meV per GPa, though a soft crystal's error per GPa can be many times that."}, "notes": ["The remaining notes are on the crystal's structure and ground state.", "The gap in r²SCAN is typically 20 to 30% too narrow, by our tests."], "caution": "Some of these results are doubtful; see the notes after them.", "structure": {"cell": {"a": 8.313, "b": 4.971, "c": 6.127, "beta": 114.12}, "sites": [["Li", "8f", 0.1971, 0.0523, 0.3368], ["C", "4e", 0, 0.5659, 0.25], ["O", "4e", 0, 0.8219, 0.25], ["O", "8f", 0.1467, 0.4352, 0.3135]], "relaxed_in": "r²SCAN", "starting_structure": "a measured one from the Crystallography Open Database"}, "values": {"gap_slope_with_pressure_meV_per_GPa": -9.0, "gap_slope_with_log_volume_eV": 0.45, "least_direct_gap_slope_with_log_volume_eV": 1.0, "hydrostatic_bulk_modulus_GPa": 50.1}, "measured": ["Measured: bulk modulus 31.5 GPa (powder, high-pressure neutron diffraction)."], "ground_state": {"method": "r²SCAN", "program": "dft", "energy_above_hull_meV_per_atom": 0, "band_gap_eV": 5.84, "magnetic_order": "none"}, "notes_on_the_results": {"notes": ["With 2% less and more volume (steps of 0.02 in ln V), and the shape and atoms relaxed, the pressure changes by +1.03 and −0.97 GPa, which is a bulk modulus of 50.1 GPa. Each 1% of volume changes a by 0.02%, b by 0.15% and c by 0.68%, and the angles too.", "The r²SCAN gap changes by −8 meV when squeezed and by +10 meV when stretched, so dE/d ln V is 0.45 eV and dE/dP is −9.0 meV per GPa.", "The least direct gap changes by −20 meV when squeezed and by +20 meV when stretched, so its dE/d ln V is 1.00 eV and its dE/dP is −20.0 meV per GPa.", "A slope of under 1 eV in the volume is within the method's error, so even its sign is unsure.", "The remaining notes are on the crystal's structure and ground state.", "Learned potentials relaxed some other structures of this formula and put them higher, and DFT didn't calculate them, so one may still be lower."]}, "run_times": {"this_property": ["r²SCAN relaxation in a fixed cell, 9 runs (12 atoms, 320 k-points): from 6 s (1 step) to 12 s (4 steps) on 16 vCPUs (AMD EPYC), summing to 82 s.", "r²SCAN single point with band energies, 3 runs (12 atoms, 72 k-points): from 8 s (bands at 71 k-points) to 9 s (bands at 65 k-points) on 4 vCPUs (AMD EPYC), summing to 26 s.", "Together these used 24 vCPU-minutes."]}}